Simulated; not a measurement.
{"formula": "TaSn2", "space_group": "Fddd", "property": "lattice thermal conductivity", "of": {"temperature_K": 300}, "method": {"name": "the phonons' Boltzmann equation with three-phonon, four-phonon and isotope scattering but none by electrons, and wave-like tunnelling between branches, on forces from r²SCAN", "program": "The DFT code, phono3py 4.13 and FourPhonon 1.3, with our own scripts for the force constants", "known_error": "In our test on six metals, against the lattice's part in published calculations that have the electrons' scattering, three came within 15% and three were about 2 to 4 times too high, and four carbides and nitrides that we checked for their high values were 4 to 9 times too high."}, "notes": ["The conductivity is a mean over directions, for the perfect lattice as it is at 0 K, whether or not that survives to this temperature.", "The force constants were fitted to the forces in 118 randomly displaced supercells, without the long-range forces of Born charges, which need a gap.", "In r²SCAN the crystal has no gap, or one of under 0.1 eV. Heat that electrons carry, which is most of a good metal's, is left out, and so is their scattering of phonons. In our test, InAs, InSb and black phosphorus, whose calculated gaps are under 0.1 eV, came within 13% of their measured conductivities. Cu, TiC and θ-TaN came within 15% of the lattice's part in published calculations that have that scattering, but W was 4 times as high. Al was about 2 to 3.5 times as high as published even without it. TiN, HfN, TaC and NbC, which were checked for their high values, were 4 to 9 times as high as published lattice parts.", "The strongest bonds set the cubic forces' share, which says little of a loosely held atom.", "The carriers' medians are weighted by the heat that each mode carries, and that of the free path needn't be the product of the other two. These medians follow whichever modes still carry the heat, so more scattering can raise them.", "Branches are counted from the lowest at each wavevector.", "The phonons' mesh has 660 wavevectors, and a listed mode's share of the heat is that of all its equivalent wavevectors together. The modes nearest Γ also stand for the longer waves that the mesh misses, so their shares, and those of the lowest frequencies, depend on the mesh.", "Tunnelling between branches is in the conductivity, and is left out of the shares of the heat and of the medians. Tunnelling isn't calculated again for any figure in grains, with one isotope or without four-phonon scattering.", "The grains' walls are taken to scatter every phonon.", "The heat capacity and the diffusivity too are the vibrations' alone.", "The supercells' electrons are smeared by 0.2 eV, which weakens any anomaly that comes from the Fermi surface.", "Wavevectors q are in the reciprocal axes of the conventional cell.", "The values leave out spin–orbit coupling.", "The remaining notes are on the crystal's structure and ground state.", "r²SCAN puts grey tin, the reference for Sn, about 0.1 eV per atom too far below white tin, the metal (against the real difference in Mehl et al., arXiv:2010.07168). So a metal's formation energy can be about 0.1 eV too high for each Sn atom, as our fit to measured intermetallics also finds, with a wide scatter. That changes its energy above the hull only where elemental Sn is a competing phase."], "caution": "Some of these results are doubtful; see the notes after them.", "structure": {"origin_choice": 2, "cell": {"a": 5.681, "b": 9.808, "c": 19.258}, "sites": [["Ta", "16g", 0.125, 0.125, 0.2525], ["Sn", "16f", 0.125, 0.2929, 0.125], ["Sn", "16g", 0.125, 0.125, 0.5437]], "relaxed_in": "r²SCAN", "starting_structure": "a measured one from the Crystallography Open Database"}, "values": {"conductivity_W_per_m_K": 2.6, "conductivity_by_axis_W_per_m_K": {"a": 2.7, "b": 2.8, "c": 2.2}, "isotopically_pure_conductivity_W_per_m_K": 2.6, "conductivity_in_100_nm_grains_W_per_m_K": 1.7, "lattice_thermal_diffusivity_mm2_per_s": 1.4, "isochoric_heat_capacity_MJ_per_m3_K": 1.8, "heat_carriers": {"median_free_path_nm": 44, "median_speed_km_per_s": 2.1, "median_lifetime_ps": 19, "percent_of_heat_capacity_that_carries_half_the_heat": 0.66}, "frequency_below_which_heat_is_carried_cm-1": {"50%": 36, "90%": 132}, "percent_of_heat_by_frequency_cm-1": {"0 to 20": 19, "20 to 40": 39, "40 to 60": 15, "60 to 80": 4, "80 to 100": 4, "100 to 120": 4, "120 to 140": 7, "140 to 160": 4, "over 160": 3}, "percent_of_heat_by_branch": {"1": 27, "2": 27, "3": 17, "4": 3, "5": 2, "6": 1, "7 to 36": 24}, "modes_that_carry_the_most_heat": [{"branch": 3, "at": "q = (0, 1/5, 0)", "equivalent_wavevectors": 2, "frequency_cm-1": 29, "speed_km_per_s": 4.1, "lifetime_ps": 34, "percent_of_heat": 2.5}, {"branch": 2, "at": "q = (1/11, 0, 0)", "equivalent_wavevectors": 2, "frequency_cm-1": 13, "speed_km_per_s": 2.4, "lifetime_ps": 130, "percent_of_heat": 2.3}, {"branch": 1, "at": "q = (0, 0, 1/3)", "equivalent_wavevectors": 2, "frequency_cm-1": 11, "speed_km_per_s": 2.0, "lifetime_ps": 170, "percent_of_heat": 2.2}, {"branch": 2, "at": "q = (0, 0, 1/3)", "equivalent_wavevectors": 2, "frequency_cm-1": 14, "speed_km_per_s": 2.4, "lifetime_ps": 110, "percent_of_heat": 2.2}, {"branch": 1, "at": "q = (1/11, 1/5, 1/3)", "equivalent_wavevectors": 8, "frequency_cm-1": 23, "speed_km_per_s": 2.2, "lifetime_ps": 40, "percent_of_heat": 2.1}, {"branch": 3, "at": "q = (1/11, 1/5, 0)", "equivalent_wavevectors": 4, "frequency_cm-1": 37, "speed_km_per_s": 4.0, "lifetime_ps": 21, "percent_of_heat": 2.1}, {"branch": 1, "at": "q = (1/11, 0, 1/3)", "equivalent_wavevectors": 4, "frequency_cm-1": 17, "speed_km_per_s": 2.2, "lifetime_ps": 72, "percent_of_heat": 2.0}, {"branch": 1, "at": "q = (1/11, 0, 0)", "equivalent_wavevectors": 2, "frequency_cm-1": 13, "speed_km_per_s": 2.4, "lifetime_ps": 120, "percent_of_heat": 2.0}], "heat_capacity_weighted_anharmonic_linewidth_percent_of_frequency": 3.6, "that_linewidth_without_four_phonon_scattering_percent": 2.3, "cubic_forces_at_classical_thermal_displacements_percent_of_harmonic": 15, "four_phonon_percent_of_heat_carrying_phonons_scattering": 11, "tunnelling_percent_of_conductivity": 9}, "ground_state": {"method": "r²SCAN", "program": "dft", "energy_above_hull_meV_per_atom": 47, "magnetic_order": "none"}, "notes_on_the_results": {"notes": ["Its phonons live so long that scattering by electrons, which is left out, may well dominate. So the conductivity may be several times too high, and fall too fast with temperature.", "The conductivity would be 19% higher without four-phonon scattering, and 3% higher in the relaxation-time approximation.", "Our own correction for the longest sound waves, which phono3py's mesh samples poorly, gives 14% of the conductivity.", "A separate calculation of its harmonic spectrum, by frozen waves, found no imaginary mode at its own wavevectors."]}, "run_times": {"this_property": ["Drawing of randomly displaced supercells: 1 s on 4 vCPUs (AMD EPYC).", "r²SCAN single point, 122 runs: from 16 s (36 atoms, 20 k-points) to 3.1 min (60 atoms, 30 k-points) on 16 vCPUs, summing to 93 min.", "phono3py and FourPhonon, phonon Boltzmann transport with three-phonon scattering and randomly sampled four-phonon processes, after a fit of force constants to given forces (12 atoms, 660 three-phonon q-points): 3.0 min on 16 vCPUs (Intel Xeon).", "Together these used 25 vCPU-hours."]}}